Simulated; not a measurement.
{"formula": "AuGaI2Br2", "space_group": "P1", "property": "spin–orbit splittings at the band edges", "method": {"name": "r²SCAN with spin–orbit coupling", "program": "dft", "known_error": "In our tests on 11 semiconductors with no atom heavier than tellurium, r²SCAN's split-off energies were typically 5% under the measured ones (in Carrier and Wei, arXiv:cond-mat/0403409), while its gaps are usually too narrow, and its spin splittings have had only one test against measurement (Sakano et al., arXiv:1205.3005)."}, "notes": ["The bands, and so the gap, were made self-consistent with spin–orbit coupling, with no atom moved.", "Coordinates of k are in the reciprocal axes of the conventional cell.", "The remaining notes are on the crystal's structure and ground state.", "In our tests on compounds of Rh, Ir, Pd, Pt or Au with oxygen or a halogen, the gap in r²SCAN+rVV10 was typically 30 to 50% narrower than HSE06's, which may itself be too wide."], "caution": "The crystal's structure or ground state is in some doubt; see the notes after the results.", "structure": {"cell": {"a": 5.941, "b": 5.818, "c": 7.292, "alpha": 71.2, "beta": 64.74, "gamma": 91.39}, "sites": [["Au", "1a", 0, 0, 0], ["Ga", "1a", 0.4111, 0.7612, 0.5212], ["I", "1a", 0.7662, 0.5672, 0.298], ["I", "1a", 0.9946, 0.4283, 0.753], ["Br", "1a", 0.3013, 0.0677, 0.2964], ["Br", "1a", 0.5229, 0.8879, 0.7484]], "relaxed_in": "r²SCAN+rVV10", "starting_structure": "a calculated one from the Open Quantum Materials Database"}, "values": {"r²SCAN_gap_without_the_coupling_eV": 2.64, "r²SCAN_gap_with_the_coupling_eV": 2.58, "valence_top_at": "near k = (−0.47, 0.49, 0.04)", "conduction_bottom_at": "near k = (0, 0.02, 0.04)", "valence_spin_splitting_meV": 19, "valence_spin_splitting_coefficient_α_eV_Å": 0.22, "conduction_spin_splitting_meV": 21, "conduction_spin_splitting_coefficient_α_eV_Å": 0.27}, "ground_state": {"method": "r²SCAN+rVV10", "program": "dft", "energy_above_hull_meV_per_atom": 63, "magnetic_order": "none"}, "notes_on_the_results": {"notes": ["Without the coupling, neither edge is a threefold level that lies clear of the other bands, so no split-off energy is given.", "Spins at the valence edge: the band's two branches lie 19 meV apart. The edge lies 0.046 Å⁻¹ from the zone-boundary point k = (0.5, −0.5, 0), where time reversal makes them meet, and 5.9 meV higher than the band there. Near that point they part by 2αk, with a linear coefficient α of 0.22 eV Å roughly along [1 −1 2], 0.08 roughly along [3 2 −2], and next to nothing at right angles to both. The spins mix Rashba's pattern with Dresselhaus's. Their component along any one axis makes up at most 89% of their squared length, with each direction of k weighted by its splitting squared. Rashba's pattern makes up 33% of the spins' squared length, with the same weights.", "Spins at the conduction edge: the band's two branches lie 21 meV apart. The edge lies 0.041 Å⁻¹ from Γ, where time reversal makes them meet, and 3.5 meV lower than the band there. Near Γ they part by 2αk, with a linear coefficient α of 0.27 eV Å roughly along [3 −1 −3], 0.19 roughly along [1 −3 2], and next to nothing at right angles to both. The spins circle round the point at right angles to k, in Rashba's pattern. Their component along any one axis makes up at most 66% of their squared length, with each direction of k weighted by its splitting squared. Rashba's pattern makes up 95% of the spins' squared length, with the same weights.", "The remaining notes are on the crystal's structure and ground state.", "The crystal's relaxation moved far from the starting structure."]}, "run_times": {"this_property": ["r²SCAN single point, 2 runs (6 atoms): 15 s (48 k-points) and 48 s (225 k-points) on 4 vCPUs (Intel Xeon).", "r²SCAN single point with band energies (6 atoms, 48 k-points, bands at 197 k-points): 12 s on 16 vCPUs (Intel Xeon).", "r²SCAN single point with band energies (6 atoms, 48 k-points, bands at 30 k-points): 17 s on 4 vCPUs (Intel Xeon).", "r²SCAN+SOC single point with band energies (6 atoms, 48 k-points, with a search for the band edges over many further k-points): 60 s on 16 vCPUs (Intel Xeon).", "Together these used 25 vCPU-minutes."]}}